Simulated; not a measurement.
{"formula": "Ta6ReTc", "space_group": "I4/mmm", "property": "orbital make-up of the electronic states", "method": {"name": "r²SCAN, with Löwdin's projections of the states", "program": "our DFT code", "known_error": "In our tests on 61 crystals, our DFT code and VASP agreed within 0.05 eV on a centre and 1 point on a share nine times in ten, but another choice of orbitals often changes a share by 10 to 60% of itself, and typically moves a centre by 0.1 eV, or by 0.3 for an early metal's d and 0.7 for a metal's p."}, "notes": ["Our DFT code projects the states on free atoms' orbitals, made orthogonal by Löwdin's method, and our own script averages over energy, so counts and shares are approximate.", "A shell's centre is the mean energy of the middle 80% of its filled states, over all its element's atoms, and its marks are the means around their 10% and 90% points. Its count includes its share of the bonds, so a formally empty shell has one too.", "Energies are from the Fermi level, and states are counted down to −12 eV, or −17 for Ta 5d. A shell may have gaps between its marks, so its centre is a mean and needn't be a level. Weight in a distant band can pull a mark far out, and the centre too.", "Densities of states are of both spins, and are converged to about 5%, except beside narrow peaks and in dips. Those at the Fermi level are averaged over about 0.1 eV, so beside a steep edge they take in its tail.", "The rest of the states lies in shells that aren't named, such as most elements' outer s, or in no orbital, as between the atoms. Most metals' empty p shells aren't projected on, so their neighbours' counts and shares take in part of that weight.", "These states are calculated without spin–orbit coupling, which would split Re 5d and Ta 5d."], "values": {"filled_shells": {"Ta 5d": {"electrons_per_atom": 4.0, "centre_eV": -2.12, "lower_mark_eV": -4.3, "upper_mark_eV": -0.5}, "Re 5d": {"electrons_per_atom": 6.0, "centre_eV": -2.58, "lower_mark_eV": -4.4, "upper_mark_eV": -0.9}, "Tc 4d": {"electrons_per_atom": 6.1, "centre_eV": -2.47, "lower_mark_eV": -4.4, "upper_mark_eV": -0.9}}, "states_at_the_fermi_level_per_eV_per_atom": 0.56, "mean_states_per_eV_per_atom_in_ranges_from_the_fermi_level": {"−1.5 to 0 eV": 1.15, "−0.3 to 0 eV": 0.71, "0 to 0.3 eV": 0.49, "0 to 1.5 eV": 0.45}, "shares_at_the_fermi_level_percent": {"Ta 5d": 69, "Tc 4d": 6, "Re 5d": 6, "the rest": 19}, "states_at_the_fermi_level_per_eV_per_atom_of_its_element": {"Ta 5d": 0.51, "Re 5d": 0.27, "Tc 4d": 0.28}}, "structure": {"cell": {"a": 4.532, "c": 13.25}, "sites": [["Ta", "4e", 0, 0, 0.2493], ["Ta", "8g", 0, 0.5, 0.1187], ["Re", "2a", 0, 0, 0], ["Tc", "2b", 0, 0, 0.5]], "relaxed_in": "r²SCAN", "starting_structure": "a calculated one from the Alexandria database"}, "ground_state": {"method": "r²SCAN", "program": "our DFT code", "energy_above_hull_meV_per_atom": 17, "magnetic_order": "none"}, "notes_on_the_results": {"notes": ["Within 1.5 eV of the Fermi level the density of states, per eV and atom and averaged over about 0.1 eV, is highest (1.46) at −1.05 eV. It stays above half of that from −2.73 to −0.18 eV, which reaches beyond those 1.5 eV. Within 1.5 eV of the Fermi level it is lowest (0.37) at +0.50 eV."]}, "run_times": {"this_property": ["Our DFT code, r²SCAN single point with density of states (8 atoms, 8×8×8 k-mesh, 15×15×15 k-mesh for the density of states): 18 s on 16 vCPUs (Intel Xeon)."]}}